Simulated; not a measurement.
{"formula": "Nb3Cr3N", "space_group": "Fd-3m", "property": "plasma frequency and Fermi velocity", "method": {"name": "r²SCAN", "program": "The DFT code and BoltzTraP2 26.3.1", "known_error": "In our tests on 28 metals, its plasma frequencies missed the measured ones by 13% in the median and were mostly too high, most of all in the magnets Fe and FeSn, at 1.7 and 2.6 times the measured."}, "notes": ["BoltzTraP2 interpolated the bands from 145 irreducible k-points. The sums over the Fermi surface are at 300 K, without spin–orbit coupling. The plasma frequency is Drude's, unscreened. All electrons are taken to have one mean free path λ, which isn't calculated. Correlations that make electrons heavier are left out.", "These are the figures of the magnetic order that is given, and can change much with that order.", "The remaining notes are on the crystal's structure and ground state.", "r²SCAN can give a metal moments that are too large, or that the real one lacks, and can choose the wrong order.", "r²SCAN puts the magnetic metals Cr, Fe and Co too low in energy beside many of their compounds, so this crystal's energy above the hull may be too high."], "structure": {"origin_choice": 2, "cell": {"a": 11.461}, "sites": [["Nb", "48f", 0.4326, 0.125, 0.125], ["Cr", "16c", 0, 0, 0], ["Cr", "32e", 0.2039, 0.2039, 0.2039], ["N", "16d", 0.5, 0.5, 0.5]], "relaxed_in": "r²SCAN", "starting_structure": "a calculated one from the Materials Project"}, "values": {"plasma_frequency_eV": 1.85, "rms_fermi_velocity_1e5_m_per_s": 1.57, "resistivity_times_mean_free_path_1e-16_ohm_m2": 26.5, "spin_polarisation_of_current_percent": -3}, "ground_state": {"method": "r²SCAN", "program": "dft", "energy_above_hull_meV_per_atom": 107, "magnetic_order": "ferrimagnetic"}, "notes_on_the_results": {"notes": ["The mean plasma frequency is 1.29 eV for the majority spin and 1.33 eV for the minority spin, which add in squares. In these sums the two spins have 0.53 and 0.19 states per eV and atom, with root-mean-square velocities of 1.27 and 2.19 × 10⁵ m/s. With one relaxation time, the current's spin polarisation is 3%, in favour of the minority spin."]}, "run_times": {"this_property": ["r²SCAN single point with band energies, 10 runs (28 atoms, 6×6×6 k-mesh, spin-polarised): from 24 s (bands at 16 k-points) to 2.4 min (bands at 160 k-points) on 16 vCPUs (AMD EPYC), summing to 13 min.", "BoltzTraP2, band interpolation and Boltzmann transport, 4 runs (28 atoms, 27 bands): from 5 s (16 irreducible k-points) to 6 s (145 irreducible k-points) on 4 vCPUs (Intel Xeon), summing to 22 s.", "Together these used 3.5 vCPU-hours."]}}